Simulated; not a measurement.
{"formula": "K2CuCr2O8·2H2O", "space_group": "P-1", "property": "magnetic ground state among collinear orders", "method": {"name": "r²SCAN", "program": "dft", "known_error": "On insulators without a U in our tests, it told rightly whether a magnet has a net moment or is an antiferromagnet in 124 of 135, missed measured ordered moments by 0.4 μB on average, and gave an order to 9 of 22 that really have none. Its competing phases and elements may have used any of our builds. Put on one zero, their energies agreed within 0.13 meV per atom in nine of ten, but about one magnetic run in fifty ended in another state."}, "notes": ["The moments are spins alone, and a site's is that within a sphere whose radius is about 0.4 of its atom's shortest bond.", "A label such as O2 counts that element's sites, in the structure's order."], "caution": "Some of these results are doubtful; see the notes after them.", "values": {"magnetic_order": "antiferromagnetic", "kind_of_order_is_decided_in_this_method": true, "net_moment_μB_per_formula_unit": 0.0, "site_moments_μB": {"Cu": [0.71, -0.71], "O2": [0.05, -0.05]}, "list_of_orders": [{"order": "the ground state's order (spins opposed in none of the Cu–Cu pairs at 5.79 Å, all at 6.22 Å and none at 7.36 Å)", "energy_meV_per_magnetic_atom": -0.8}, {"order": "spins opposed in none of the Cu–Cu pairs at 5.79 Å, all at 6.22 Å and all at 7.36 Å", "energy_meV_per_magnetic_atom": -0.7}, {"order": "spins opposed in all of the Cu–Cu pairs at 5.79 Å, all at 6.22 Å and none at 7.36 Å", "energy_meV_per_magnetic_atom": -0.6}, {"order": "spins opposed in all of the Cu–Cu pairs at 5.79 Å, all at 6.22 Å and all at 7.36 Å", "energy_meV_per_magnetic_atom": -0.5}, {"order": "parallel spins", "energy_meV_per_magnetic_atom": 0}]}, "structure": {"cell": {"a": 5.794, "b": 6.215, "c": 7.365, "alpha": 110.48, "beta": 95.42, "gamma": 107.99}, "sites": [["K", "2i", 0.3488, 0.6998, 0.2411], ["Cu", "1a", 0, 0, 0], ["Cr", "2i", 0.3062, 0.6605, 0.7646], ["O", "2i", 0.0598, 0.9865, 0.2642], ["O", "2i", 0.0879, 0.7119, 0.8913], ["O", "2i", 0.2134, 0.3608, 0.6277], ["O", "2i", 0.3489, 0.8147, 0.6271], ["O", "2i", 0.433, 0.2596, 0.0783], ["H", "2i", 0.068, 0.14, 0.7097], ["H", "2i", 0.106, 0.142, 0.3827]], "relaxed_in": "r²SCAN", "starting_structure": "a calculated one from the Open Quantum Materials Database"}, "ground_state": {"method": "r²SCAN", "program": "dft", "energy_above_hull_meV_per_atom": 0}, "notes_on_the_results": {"notes": ["By their coarse meshes of k-points, the list's energies can be several meV off.", "The lowest orders that were compared lie within 1 meV per magnetic atom of each other, so in this method the crystal would order only below about 10 K, if at all, unless other pairs of spins couple more strongly.", "Spins are parallel out to 5.79 Å, and opposed in all of the Cu–Cu pairs at 6.22 Å and in all at 7.07 Å. The spins form alternating (010) layers, 5.4 Å apart.", "This is the lowest state found from nine collinear starts. The list's distances and energies, per Cu, are from rougher runs with fewer k-points, on the structure relaxed from parallel spins. With the full k-points, and relaxed only where that promised a gain, this state lies 0.8 meV per Cu below parallel spins. Relaxing this order promised next to no gain, so its structure is the one to which the parallel start relaxed. The list leaves out further states, from 0.0 up.", "Without a U, the gap in r²SCAN of a compound with moments on an open d shell can be several times too narrow."]}}